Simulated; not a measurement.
{"property": "formation energy and charge levels of a defect in a 2D semiconductor or insulator", "host": "monolayer arsenene (buckled honeycomb)", "formula": "As", "defect": "an adatom of As", "symbol": "As_ad", "series": ["Adatoms on monolayer arsenene, with what is put in changing", "Monolayers with As as an adatom, with the host changing"], "method": "Plane-wave PAW DFT in our DFT code, on a free-standing monolayer that repeats only in its plane, with no symmetry and no vibrations. r²SCAN+rVV10 made 98 rough relaxations in a cell of 32 sites at one k-point, from different sites, remade bonds, random moves and net spins, and from the lowest neutral shapes among 120 relaxations in the learned potential PET-MAD and in another. r²SCAN+rVV10 relaxed the lowest few at each charge in the main cell of 72 sites at Γ, and HSE06, which has no dispersion here, relaxed the lowest few of those, and each charge's shape at the next. r²SCAN+rVV10 also tried HSE06's lowest. rev-vdW-DF2 relaxed only r²SCAN+rVV10's lowest, or failing that HSE06's. Each of these three functionals has its own lattice, which is held. Forces were brought under 0.025 eV/Å. The charges from −2 to +2 were tried. The screened hybrid is a single point on HSE06's structure. It is r²SCAN with a share of exact exchange that follows the sheet's calculated screening, from 8% at short range to 100% at long range. Spin–orbit coupling is only in the values that name it, which are single points with any moment along the normal. Each listed charge's lowest state in the main cell was tested by our DFT code's search for lower electronic states. A charged cell is corrected to a lone defect by our own form of the dielectric-slab correction (after Komsa and others, Phys. Rev. X 4, 031044), with r²SCAN+rVV10's static polarisabilities and the far atoms' potentials.", "lab_check_and_known_error": "This kind missed its lab check for levels, sites and ionisation energies, and passed it for the type of doping. The levels were measured by tunnelling in Mo and W dichalcogenides on substrates, while these sheets are free, and are themselves uncertain by 0.1 to 0.35 eV. With spin–orbit shifts added, HSE06's one-electron levels missed 21 measured depths by 0.30 eV on average (14% of the gap, against a mark of 10%), mostly by being shallower, and ordered 87% of clearly different pairs rightly. Its charge transition levels missed 12 by 0.29 eV (15%), the screened hybrid's by 0.27 (14%), and both ordered only 55% rightly. HSE06 had the measured type of doping in 24 of 26 cases, and the site, shape or spin in 10 of 14, some of them measured on thicker crystals, and two hosts' ionisation energies missed by 3% on average. Before doubtful measurements were set aside those were 25 of 29, 10 of 15 and, for three hosts, 6%. No formation energy was checked against a measurement. In r²SCAN+rVV10, and mostly in Mo and W dichalcogenides, a cell about twice as large moved formation energies and levels by 0.02 eV on average (under 1% of the mean energy or gap), though a shallow carrier's can move by 0.2. In that functional VASP repeated 49 formation energies to 0.02 eV on average (0.7% of their mean size), and 99 levels to under 0.01 eV (0.3% of the gap). In 59 cases from across this kind, a search with three times the starts found an HSE06 state that was over 0.1 eV lower (4% of a typical gap) at 10 of 195 charges, by up to 0.85 eV, though at none in a Mo or W dichalcogenide.", "definitions": "A defect counts as named while its guests stay near their sites and no other atom leaves its own by most of a bond. Other defects of the same atoms, such as swaps, weren't searched in full. Charge transition levels are thermodynamic, between the lowest shapes and spins found at each charge, and include the weakly screened energy of charging a sheet in vacuum. Of the band gaps, only the screened hybrid's and G₀W₀'s have that energy too, so a level just beyond another method's edge (a negative depth) can be inside a free sheet's gap. The screened hybrid's depths can be a few tenths of an eV too large, as its gap is mostly wider than G₀W₀'s and lacks spin–orbit coupling. A substrate or a dielectric would narrow the gap, and make donors and acceptors shallower. A carrier spreads over the cell if its mean weight on the outer half of the atoms is over 60% of that on all. A charge that is only such a carrier isn't counted, and a method that doesn't hold a charge has no value for its levels. A defect that is positive at mid-gap acts as a donor, and one that is negative as an acceptor, while a neutral one may still be a deep trap. There two charges are given where a level lies within 0.1 eV, and a neutral defect's spread carrier counts as given up. The screening length is 2π times the in-plane polarisability. One-electron levels are Kohn–Sham eigenvalues above that method's valence band, aligned by the far atoms with no charge correction. They're among the ten bands on either side of the last filled one, less those that spread over the cell. Without spin or spin–orbit coupling each holds two electrons. HSE06's solid reservoirs have r²SCAN+rVV10's cells, which are scaled to its own minimum unless they hold layers, chains or molecules. In a limit that is rich in one of the host's elements, the monolayer sets the other's, and no further compound is considered. A method in which the monolayer is unstable against its elements has no such limits. Heights count from the bent sheet, and nearest atoms are in Å from the defect's middle, with z along the normal. Moments are Hirshfeld's. A small v is a vacancy.", "notes": ["As_ad(+1) bends or strains the whole cell, so its energy depends on the cell's size.", "As_ad(-1) bends or strains the whole cell, so its energy depends on the cell's size.", "In HSE06 the level to the charge +2 lies well inside the valence band, and isn't listed.", "In r²SCAN+rVV10 the level to the charge -2 lies well inside the conduction band, and isn't listed.", "In HSE06 the charge +1 is stable over less than 0.15 eV, which is within the method's error."], "host_values": {"lattice_constants_Å": {"HSE06": [3.566], "r²SCAN+rVV10": [3.562], "rev-vdW-DF2": [3.593]}, "bonds_in_HSE06_Å": {"As–As": [2.47]}, "band_gap_eV": {"HSE06": 2.27, "screened hybrid": 3.08, "r²SCAN+rVV10": 1.92, "rev-vdW-DF2": 1.56, "r²SCAN+rVV10 with spin–orbit coupling": 1.8, "G₀W₀ from r²SCAN, on HSE06's structure": 3.05}, "valence_band_from_the_vacuum_eV": {"HSE06": -5.86, "screened hybrid": -6.29, "r²SCAN+rVV10": -5.67, "rev-vdW-DF2": -5.49, "r²SCAN+rVV10 with spin–orbit coupling": -5.54}, "static_screening_length_in_r²SCAN+rVV10_Å": 25.6}, "formation_energy_when_neutral_eV": {"caution": "Some of these results are doubtful; see the notes after them.", "from solid As (R-3m)": {"HSE06": 1.49, "r²SCAN+rVV10": 1.6, "rev-vdW-DF2": 1.5}, "with As from the monolayer itself": {"HSE06": 1.52, "r²SCAN+rVV10": 1.51, "rev-vdW-DF2": 1.37}, "notes_on_the_results": {"caution": ["The defect overlaps its images, so this value depends on the cell's size. In r²SCAN+rVV10 it moves by +0.19 eV from Γ to the zone's boundary. The defect bends or strains the whole cell, so its energies depend on the cell's size, and a substrate would change them."]}}, "energy_released_as_the_free_neutral_atom_joins_the_sheet_eV": {"HSE06": 1.25, "r²SCAN+rVV10": 1.46, "rev-vdW-DF2": 1.69}, "charge_with_the_Fermi_level_at_mid_gap": {"HSE06": "0", "screened hybrid": "0", "r²SCAN+rVV10": "0", "rev-vdW-DF2": "0"}, "charges_stable_within_the_gap": {"HSE06": [1, 0, -1], "screened hybrid": [1, 0, -1]}, "charge_transition_levels": [{"transition": "(+1/0)", "caution": "Some of these results are doubtful; see the notes after them.", "from_the_vacuum_eV": {"HSE06": -5.79, "screened hybrid": -5.92, "r²SCAN+rVV10": -5.85, "rev-vdW-DF2": -5.8, "r²SCAN+rVV10 with spin–orbit coupling": -5.84}, "above_the_valence_band_eV": {"HSE06": 0.06, "screened hybrid": 0.37, "r²SCAN+rVV10": -0.18, "rev-vdW-DF2": -0.31, "r²SCAN+rVV10 with spin–orbit coupling": -0.3}, "below_the_conduction_band_eV": {"HSE06": 2.21, "screened hybrid": 2.71, "r²SCAN+rVV10": 2.1, "rev-vdW-DF2": 1.88, "r²SCAN+rVV10 with spin–orbit coupling": 2.09}, "notes_on_the_results": {"caution": ["The defect overlaps its images, so this value depends on the cell's size. In r²SCAN+rVV10 it moves by +0.13 eV from Γ to the zone's boundary."]}}, {"transition": "(0/-1)", "caution": "Some of these results are doubtful; see the notes after them.", "from_the_vacuum_eV": {"HSE06": -4.18, "screened hybrid": -4.21, "r²SCAN+rVV10": -4.23, "rev-vdW-DF2": -4.31, "r²SCAN+rVV10 with spin–orbit coupling": -4.23}, "above_the_valence_band_eV": {"HSE06": 1.67, "screened hybrid": 2.08, "r²SCAN+rVV10": 1.44, "rev-vdW-DF2": 1.18, "r²SCAN+rVV10 with spin–orbit coupling": 1.32}, "below_the_conduction_band_eV": {"HSE06": 0.6, "screened hybrid": 1.0, "r²SCAN+rVV10": 0.48, "rev-vdW-DF2": 0.39, "r²SCAN+rVV10 with spin–orbit coupling": 0.48}, "notes_on_the_results": {"caution": ["The defect overlaps its images, so this value depends on the cell's size. In r²SCAN+rVV10 it moves by +0.13 eV from Γ to the zone's boundary."]}}], "agreement_of_the_methods": "HSE06, r²SCAN+rVV10 and rev-vdW-DF2 agree on the sign of the formation energy from the elements, and span 0.11 eV, or 7% of the largest. HSE06, screened hybrid, r²SCAN+rVV10 and rev-vdW-DF2 agree on its charge at mid-gap. From the vacuum, the 4 functionals' (+1/0) levels span 0.13 eV, or 6% of HSE06's gap. From the vacuum, the 4 functionals' (0/-1) levels span 0.13 eV, or 6% of HSE06's gap.", "states": [{"charge": 1, "method": "HSE06", "net_spin_μB": 0, "structure": "One As lies 1.59 Å beyond the sheet's outer plane of atoms, bridging two atoms, with 2 As at 2.44 Å. The sheet bends by 0.6 Å across the cell.", "Bader_charges_e": ["As +0.05"], "one_electron_levels_in_the_gap_eV": {"HSE06": ["0.15: filled", "1.57: empty", "1.76: empty"], "r²SCAN+rVV10 with spin–orbit coupling": ["0.05 (×2): filled", "1.03 (×2): empty", "1.22 (×2): empty"]}, "charge_correction_eV": 0.73, "nearest_atoms": ["As 0.00 0.00 1.83", "As 1.54 -0.09 -0.06", "As -1.54 -0.09 -0.06", "As 0.00 3.03 0.19", "As 0.00 -1.32 -1.53", "As 0.00 -3.18 0.12"], "next_states_found": [{"higher_by_eV": {"HSE06": 0.17}, "net_spin_μB": 0, "structure": "One As lies 0.90 Å outwards and 0.73 Å sideways from a site of As, with 3 As at 2.45, 2.47 and 2.50 Å. From it, that site's other neighbours are 1 As at 3.71 Å. One As lies 1.03 Å beyond the sheet's outer plane of atoms, with 3 As at 2.45, 2.47 and 2.51 Å. The sheet bends by 0.8 Å across the cell."}, {"higher_by_eV": {"HSE06": 0.2}, "net_spin_μB": 2, "structure": "One As lies 1.91 Å beyond the sheet's outer plane of atoms, in line with a site of As along the normal, with 1 As at 2.40 Å. The sheet bends by 0.4 Å across the cell."}]}, {"charge": 0, "method": "HSE06", "net_spin_μB": 1, "structure": "One As lies 0.91 Å outwards and 1.06 Å sideways from a site of As, with 3 As at 2.41 and 2.48 (×2) Å. From it, that site's other neighbours are 1 As at 3.55 Å. One As lies 1.49 Å outwards and 1.28 Å sideways from a site of As, with 2 As at 2.41 Å. The sheet bends by 0.8 Å across the cell.", "largest_moments_μB": ["As 0.70"], "Bader_charges_e": ["As -0.02", "As +0.03"], "one_electron_levels_in_the_gap_eV": {"HSE06": ["1.38: down, empty"], "r²SCAN+rVV10 with spin–orbit coupling": ["0.87: empty"]}, "nearest_atoms": ["As -0.99 0.55 2.36", "As 1.06 -0.58 2.95", "As -0.14 1.99 0.53", "As -1.80 -0.89 0.51", "As 1.72 -0.99 0.67", "As -3.94 0.07 1.26", "As -2.04 3.37 1.28", "As 3.86 -0.03 1.39", "As 1.94 -3.33 1.40", "As 1.77 3.18 1.59", "As -1.88 -3.13 1.59"], "next_states_found": [{"higher_by_eV": {"HSE06": 0.64}, "net_spin_μB": 1, "structure": "One As lies 1.94 Å beyond the sheet's outer plane of atoms, leaning from its nearest atom, with 1 As at 2.31 Å. The sheet bends by 0.2 Å across the cell."}]}, {"charge": -1, "method": "HSE06", "net_spin_μB": 0, "structure": "One As lies 0.84 Å outwards and 1.04 Å sideways from a site of As, with 3 As at 2.37 and 2.48 (×2) Å. From it, that site's other neighbours are 1 As at 3.37 Å. One As lies 1.60 Å outwards and 1.17 Å sideways from a site of As, with 2 As at 2.37 and 2.39 Å. The sheet bends by 0.9 Å across the cell.", "Bader_charges_e": ["As -0.03", "As -0.23"], "one_electron_levels_in_the_gap_eV": {"HSE06": ["0.05: filled", "1.04: filled"], "r²SCAN+rVV10 with spin–orbit coupling": ["0.88 (×2): filled"]}, "charge_correction_eV": 0.76, "nearest_atoms": ["As -0.94 0.54 2.27", "As 0.98 -0.56 3.11", "As -0.10 1.99 0.44", "As -1.78 -0.91 0.43", "As 1.72 -0.99 0.88", "As -3.90 0.06 1.20", "As -2.00 3.34 1.21", "As 3.89 -0.06 1.48", "As 1.99 -3.34 1.48", "As -1.83 -3.09 1.61", "As 1.76 3.13 1.61"]}], "lowest_neutral_shapes_of_the_search": [{"method": "r²SCAN+rVV10, roughly, in the small cell", "above_the_lowest_eV": 0.0, "net_spin_μB": 1, "structure": "One As lies 0.84 Å outwards and 1.03 Å sideways from a site of As, with 3 As at 2.41, 2.47 and 2.50 Å. From it, that site's other neighbours are 1 As at 3.52 Å. One As lies 1.37 Å outwards and 1.31 Å sideways from a site of As, with 2 As at 2.42 Å. The sheet bends by 0.4 Å across the cell."}, {"method": "r²SCAN+rVV10, roughly, in the small cell", "above_the_lowest_eV": 0.33, "net_spin_μB": 1, "structure": "One As lies 1.97 Å beyond the sheet's outer plane of atoms, in line with a site of As along the normal, with 1 As at 2.30 Å."}, {"method": "r²SCAN+rVV10, roughly, in the small cell", "above_the_lowest_eV": 0.73, "net_spin_μB": 3, "structure": "One As lies 1.95 Å beyond the sheet's outer plane of atoms, in a hollow, with 3 As at 2.80 (×2) and 2.82 Å."}, {"method": "r²SCAN+rVV10, roughly, in the small cell", "above_the_lowest_eV": 1.23, "net_spin_μB": 1, "structure": "One As lies 0.04 Å beyond the sheet's outer plane of atoms, in line with a site of As on the sheet's far side along the normal, with 4 As at 2.42, 2.50 (×2) and 2.54 Å. One As lies 1.21 Å inwards from a site of As, with 4 As at 2.36, 2.45 (×2) and 2.54 Å. Of the host's atoms, these have drawn apart: As–As from 2.47 to 3.86 Å and As–As from 2.47 to 3.90 Å. The sheet bends by 0.3 Å across the cell."}], "run_times": ["r²SCAN+rVV10 single point in our DFT code (32 atoms): 14 s on 4 vCPUs (AMD EPYC).", "r²SCAN+rVV10 rough relaxations of the search, up to eight in turn, in our DFT code, 20 runs (33 atoms): 54 to 1,276 s each on 4 vCPUs (AMD EPYC, Intel Xeon).", "relaxations with a learned potential, and not DFT (33 atoms): 11 s on one shared H100.", "relaxations with the learned potential PET-MAD, and not DFT (33 atoms): 76 s on 16 vCPUs (AMD EPYC).", "r²SCAN+rVV10 single point in our DFT code, 6 runs (72 to 73 atoms): 24 to 71 s each on 16 vCPUs (AMD EPYC, Intel Xeon).", "r²SCAN+rVV10 relaxation in our DFT code, 16 runs (73 atoms): 77 to 673 s each on 16 vCPUs (AMD EPYC, Intel Xeon).", "HSE06 single point in our DFT code (72 atoms): 18 s on one H200.", "HSE06 relaxation in our DFT code, 7 runs (73 atoms): 10 to 34 s each on one H200.", "HSE06 relaxation in our DFT code, 3 runs (73 atoms): 184 to 1,042 s each on 16 vCPUs (AMD EPYC, Intel Xeon).", "HSE06 search for a lower electronic state in our DFT code, 2 runs (73 atoms): 26 to 29 s each on one H100.", "r²SCAN+rVV10 search for a lower electronic state in our DFT code, 4 runs (73 atoms): 100 to 171 s each on 16 vCPUs (AMD EPYC, Intel Xeon).", "screened hybrid single point in our DFT code (72 atoms): 23 s on one H200.", "screened hybrid single point with a search for a lower electronic state in our DFT code, 2 runs (73 atoms): 36 to 65 s each on one H100.", "rev-vdW-DF2 single point in our DFT code (72 atoms): 17 s on 16 vCPUs (AMD EPYC).", "rev-vdW-DF2 relaxation with a search for a lower electronic state in our DFT code, 4 runs (73 atoms): 68 to 228 s each on 16 vCPUs (AMD EPYC, Intel Xeon).", "r²SCAN+rVV10 spin–orbit single point in our DFT code (72 atoms): 10 s on one H200.", "r²SCAN+rVV10 spin–orbit single point with a search for a lower electronic state in our DFT code (73 atoms): 23 s on one H100.", "r²SCAN+rVV10 spin–orbit single point with a search for a lower electronic state in our DFT code, 3 runs (73 atoms): 9 to 19 s each on one H200.", "HSE06 search for a lower electronic state in our DFT code, 2 runs (73 atoms): 20 to 25 s each on one H200.", "screened hybrid single point with a search for a lower electronic state in our DFT code, 2 runs (73 atoms): 30 to 61 s each on one H200."]}